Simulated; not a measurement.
{"series": "Ions by the loss of H from MH(OMe), in the gas", "what_changes": "the central atom, M", "about": "These values are gathered from the members' own records, and the series may have further members that aren't given here. A pair of members is compared in the methods that have both. The methods disagree on it if two put it in opposite orders, each by more than any stated margin, and it's otherwise too close to tell if one is within that margin. Signs are counted likewise. A percentage is null where the mean size is within the margin. Agreement between methods doesn't show that they're right.", "quantities": [{"quantity": "the threshold at 0 K of dissociative attachment, with the electron on what is lost, in eV", "methods_and_checks": ["A threshold is the least energy that an electron has to bring for the parts at rest, with no barrier or resonance calculated, and a negative one means that the step gives out energy. Single points in PySCF, in a triple-zeta basis with diffuse functions (quadruple zeta for CCSD(T)), on ωB97X-D3(BJ) structures, with a shared spin–orbit shift and, unless the value is vertical, zero-point energy. A member may never have been made. Each ion has the lowest form that any start reached. Other isomers weren't searched for, and may lie lower. Thresholds of attachment aren't checked against measurements."], "members": [{"member": "e⁻ + MgH(OMe) → Mg(OMe) + H⁻", "ωB97M-V": 2.33, "PBE0-D3(BJ)": 2.2, "r²SCAN-D4": 2.15, "B2GP-PLYP-D3(BJ)": 2.35, "CCSD(T)": 2.25}, {"member": "e⁻ + ZnH(OMe) → Zn(OMe) + H⁻", "ωB97M-V": 2.72, "PBE0-D3(BJ)": 2.71, "r²SCAN-D4": 2.68, "B2GP-PLYP-D3(BJ)": 2.85, "CCSD(T)": 2.75}, {"member": "e⁻ + BH(OMe) → B(OMe) + H⁻", "ωB97M-V": 1.47, "PBE0-D3(BJ)": 1.92, "r²SCAN-D4": 1.95, "B2GP-PLYP-D3(BJ)": 1.88, "CCSD(T)": 1.56}, {"member": "e⁻ + AlH(OMe) → Al(OMe) + H⁻", "ωB97M-V": 0.52, "PBE0-D3(BJ)": 0.89, "r²SCAN-D4": 0.98, "B2GP-PLYP-D3(BJ)": 0.9, "CCSD(T)": 0.69}, {"member": "e⁻ + GaH(OMe) → Ga(OMe) + H⁻", "ωB97M-V": 0.22, "PBE0-D3(BJ)": 0.46, "r²SCAN-D4": 0.51, "B2GP-PLYP-D3(BJ)": 0.47, "CCSD(T)": 0.29}, {"member": "e⁻ + InH(OMe) → In(OMe) + H⁻", "ωB97M-V": 0.13, "PBE0-D3(BJ)": 0.28, "r²SCAN-D4": 0.33, "B2GP-PLYP-D3(BJ)": 0.21, "CCSD(T)": 0.09}, {"member": "e⁻ + SiH(OMe) → Si(OMe) + H⁻", "ωB97M-V": 2.46, "PBE0-D3(BJ)": 2.43, "r²SCAN-D4": 2.35, "B2GP-PLYP-D3(BJ)": 2.57, "CCSD(T)": 2.46}, {"member": "e⁻ + GeH(OMe) → Ge(OMe) + H⁻", "ωB97M-V": 2.14, "PBE0-D3(BJ)": 2.21, "r²SCAN-D4": 2.16, "B2GP-PLYP-D3(BJ)": 2.32, "CCSD(T)": 2.21}, {"member": "e⁻ + SnH(OMe) → Sn(OMe) + H⁻", "ωB97M-V": 1.92, "PBE0-D3(BJ)": 1.99, "r²SCAN-D4": 1.93, "B2GP-PLYP-D3(BJ)": 2.07, "CCSD(T)": 1.96}, {"member": "e⁻ + PH(OMe) → P(OMe) + H⁻", "ωB97M-V": 2.4, "PBE0-D3(BJ)": 2.46, "r²SCAN-D4": 2.39, "B2GP-PLYP-D3(BJ)": 2.53, "CCSD(T)": 2.39}, {"member": "e⁻ + AsH(OMe) → As(OMe) + H⁻", "ωB97M-V": 2.09, "PBE0-D3(BJ)": 2.2, "r²SCAN-D4": 2.15, "B2GP-PLYP-D3(BJ)": 2.25, "CCSD(T)": 2.1}, {"member": "e⁻ + SH(OMe) → S(OMe) + H⁻", "ωB97M-V": 2.49, "PBE0-D3(BJ)": 2.56, "r²SCAN-D4": 2.46, "B2GP-PLYP-D3(BJ)": 2.63, "CCSD(T)": 2.54}, {"member": "e⁻ + SeH(OMe) → Se(OMe) + H⁻", "ωB97M-V": 2.16, "PBE0-D3(BJ)": 2.29, "r²SCAN-D4": 2.21, "B2GP-PLYP-D3(BJ)": 2.34, "CCSD(T)": 2.25}, {"member": "e⁻ + TeH(OMe) → Te(OMe) + H⁻", "ωB97M-V": 1.83, "PBE0-D3(BJ)": 1.96, "r²SCAN-D4": 1.87, "B2GP-PLYP-D3(BJ)": 2.01, "CCSD(T)": 1.9}], "agreement": {"margin": 0.05, "all methods": {"on_each_member's_sign": {"agree": 14, "disagree": 0}, "on_each_pair's_order": {"agree": 81, "disagree": 2, "too_close_to_tell": 8}}, "PBE0-D3(BJ) against ωB97M-V": {"on_each_member's_sign": {"agree": 14, "disagree": 0}, "on_each_pair's_order": {"agree": 82, "disagree": 1, "too_close_to_tell": 8}, "mean_difference": 0.12, "mean_absolute_difference_as_percent_of_the_mean_size": 8.1, "mean_absolute_difference_in_changes_between_members_as_percent_of_their_mean_size": 17.9}, "r²SCAN-D4 against ωB97M-V": {"on_each_member's_sign": {"agree": 14, "disagree": 0}, "on_each_pair's_order": {"agree": 82, "disagree": 2, "too_close_to_tell": 7}, "mean_difference": 0.0886, "mean_absolute_difference_as_percent_of_the_mean_size": 8.0, "mean_absolute_difference_in_changes_between_members_as_percent_of_their_mean_size": 23.2}, "B2GP-PLYP-D3(BJ) against ωB97M-V": {"on_each_member's_sign": {"agree": 14, "disagree": 0}, "on_each_pair's_order": {"agree": 85, "disagree": 0, "too_close_to_tell": 6}, "mean_difference": 0.179, "mean_absolute_difference_as_percent_of_the_mean_size": 10.0, "mean_absolute_difference_in_changes_between_members_as_percent_of_their_mean_size": 12.1}, "CCSD(T) against ωB97M-V": {"on_each_member's_sign": {"agree": 14, "disagree": 0}, "on_each_pair's_order": {"agree": 86, "disagree": 0, "too_close_to_tell": 5}, "mean_difference": 0.04, "mean_absolute_difference_as_percent_of_the_mean_size": 3.3, "mean_absolute_difference_in_changes_between_members_as_percent_of_their_mean_size": 7.6}}}, {"quantity": "the threshold at 0 K of dissociative ionisation, in eV", "methods_and_checks": ["A threshold is the least energy that an electron has to bring for the parts at rest, with no barrier or resonance calculated, and a negative one means that the step gives out energy. Single points in PySCF, in a triple-zeta basis with diffuse functions (quadruple zeta for CCSD(T)), on ωB97X-D3(BJ) structures, with a shared spin–orbit shift and, unless the value is vertical, zero-point energy. A member may never have been made. Each ion has the lowest form that any start reached. Other isomers weren't searched for, and may lie lower. The check that follows covers only the members that are marked as within it. On 16 measured thresholds of dissociative ionisation (of halomethanes, three hydrides and three carbonyls), ωB97M-V is off by a mean of 0.25 eV (2.1%), which passes the limit of 3% that was set beforehand, as do its trends."], "members": [{"member": "e⁻ + MgH(OMe) → Mg(OMe)⁺ + H + 2 e⁻", "ωB97M-V": 10.36, "PBE0-D3(BJ)": 10.28, "r²SCAN-D4": 10.27, "B2GP-PLYP-D3(BJ)": 10.25, "CCSD(T)": 10.29}, {"member": "e⁻ + ZnH(OMe) → Zn(OMe)⁺ + H + 2 e⁻", "note": "In ωB97M-V the form found of Zn(OMe)⁺ lies 0.17 eV above Zn and OCH3⁺ (rearranged), so it's at best metastable, and a loose complex of those would be lower.", "ωB97M-V": 11.89, "PBE0-D3(BJ)": 11.72, "r²SCAN-D4": 11.86, "B2GP-PLYP-D3(BJ)": 11.71, "CCSD(T)": 11.8}, {"member": "e⁻ + BH(OMe) → B(OMe)⁺ + H + 2 e⁻", "ωB97M-V": 11.28, "PBE0-D3(BJ)": 11.32, "r²SCAN-D4": 11.31, "B2GP-PLYP-D3(BJ)": 11.21, "CCSD(T)": 11.32}, {"member": "e⁻ + AlH(OMe) → Al(OMe)⁺ + H + 2 e⁻", "ωB97M-V": 10.12, "PBE0-D3(BJ)": 10.15, "r²SCAN-D4": 10.16, "B2GP-PLYP-D3(BJ)": 10.03, "CCSD(T)": 10.16}, {"member": "e⁻ + GaH(OMe) → Ga(OMe)⁺ + H + 2 e⁻", "ωB97M-V": 9.9, "PBE0-D3(BJ)": 9.89, "r²SCAN-D4": 10.14, "B2GP-PLYP-D3(BJ)": 10.05, "CCSD(T)": 10.15}, {"member": "e⁻ + InH(OMe) → In(OMe)⁺ + H + 2 e⁻", "ωB97M-V": 9.14, "PBE0-D3(BJ)": 9.02, "r²SCAN-D4": 9.25, "B2GP-PLYP-D3(BJ)": 9.06, "CCSD(T)": 9.2}, {"member": "e⁻ + SiH(OMe) → Si(OMe)⁺ + H + 2 e⁻", "ωB97M-V": 9.25, "PBE0-D3(BJ)": 9.37, "r²SCAN-D4": 9.41, "B2GP-PLYP-D3(BJ)": 9.23, "CCSD(T)": 9.39}, {"member": "e⁻ + GeH(OMe) → Ge(OMe)⁺ + H + 2 e⁻", "ωB97M-V": 9.32, "PBE0-D3(BJ)": 9.33, "r²SCAN-D4": 9.4, "B2GP-PLYP-D3(BJ)": 9.23, "CCSD(T)": 9.39}, {"member": "e⁻ + SnH(OMe) → Sn(OMe)⁺ + H + 2 e⁻", "ωB97M-V": 9.09, "PBE0-D3(BJ)": 9.03, "r²SCAN-D4": 9.09, "B2GP-PLYP-D3(BJ)": 8.92, "CCSD(T)": 9.1}, {"member": "e⁻ + PH(OMe) → P(OMe)⁺ + H + 2 e⁻", "ωB97M-V": 10.95, "PBE0-D3(BJ)": 11.07, "r²SCAN-D4": 11.11, "B2GP-PLYP-D3(BJ)": 10.9, "CCSD(T)": 11.03}, {"member": "e⁻ + AsH(OMe) → As(OMe)⁺ + H + 2 e⁻", "ωB97M-V": 10.79, "PBE0-D3(BJ)": 10.84, "r²SCAN-D4": 10.91, "B2GP-PLYP-D3(BJ)": 10.68, "CCSD(T)": 10.82}, {"member": "e⁻ + SH(OMe) → S(OMe)⁺ + H + 2 e⁻", "ωB97M-V": 12.15, "PBE0-D3(BJ)": 11.99, "r²SCAN-D4": 11.91, "B2GP-PLYP-D3(BJ)": 11.94, "CCSD(T)": 12.18}, {"member": "e⁻ + SeH(OMe) → Se(OMe)⁺ + H + 2 e⁻", "ωB97M-V": 11.66, "PBE0-D3(BJ)": 11.56, "r²SCAN-D4": 11.54, "B2GP-PLYP-D3(BJ)": 11.5, "CCSD(T)": 11.71}, {"member": "e⁻ + TeH(OMe) → Te(OMe)⁺ + H + 2 e⁻", "ωB97M-V": 10.94, "PBE0-D3(BJ)": 10.84, "r²SCAN-D4": 10.79, "B2GP-PLYP-D3(BJ)": 10.75, "CCSD(T)": 10.93}], "agreement": {"margin": 0.05, "all methods": {"on_each_member's_sign": {"agree": 14, "disagree": 0}, "on_each_pair's_order": {"agree": 85, "disagree": 1, "too_close_to_tell": 5}}, "PBE0-D3(BJ) against ωB97M-V": {"on_each_member's_sign": {"agree": 14, "disagree": 0}, "on_each_pair's_order": {"agree": 87, "disagree": 0, "too_close_to_tell": 4}, "mean_difference": -0.0307, "mean_absolute_difference_as_percent_of_the_mean_size": 0.8, "mean_absolute_difference_in_changes_between_members_as_percent_of_their_mean_size": 9.1}, "r²SCAN-D4 against ωB97M-V": {"on_each_member's_sign": {"agree": 14, "disagree": 0}, "on_each_pair's_order": {"agree": 85, "disagree": 1, "too_close_to_tell": 5}, "mean_difference": 0.0221, "mean_absolute_difference_as_percent_of_the_mean_size": 1.1, "mean_absolute_difference_in_changes_between_members_as_percent_of_their_mean_size": 12.8}, "B2GP-PLYP-D3(BJ) against ωB97M-V": {"on_each_member's_sign": {"agree": 14, "disagree": 0}, "on_each_pair's_order": {"agree": 87, "disagree": 0, "too_close_to_tell": 4}, "mean_difference": -0.0986, "mean_absolute_difference_as_percent_of_the_mean_size": 1.1, "mean_absolute_difference_in_changes_between_members_as_percent_of_their_mean_size": 7.8}, "CCSD(T) against ωB97M-V": {"on_each_member's_sign": {"agree": 14, "disagree": 0}, "on_each_pair's_order": {"agree": 87, "disagree": 0, "too_close_to_tell": 4}, "mean_difference": 0.045, "mean_absolute_difference_as_percent_of_the_mean_size": 0.7, "mean_absolute_difference_in_changes_between_members_as_percent_of_their_mean_size": 7.2}}}, {"quantity": "the threshold at 0 K of dissociative attachment, with the electron on what remains, in eV", "methods_and_checks": ["A threshold is the least energy that an electron has to bring for the parts at rest, with no barrier or resonance calculated, and a negative one means that the step gives out energy. Single points in PySCF, in a triple-zeta basis with diffuse functions (quadruple zeta for CCSD(T)), on ωB97X-D3(BJ) structures, with a shared spin–orbit shift and, unless the value is vertical, zero-point energy. A member may never have been made. Each ion has the lowest form that any start reached. Other isomers weren't searched for, and may lie lower. Thresholds of attachment aren't checked against measurements."], "members": [{"member": "e⁻ + MgH(OMe) → Mg(OMe)⁻ + H", "ωB97M-V": 1.83, "PBE0-D3(BJ)": 1.61, "r²SCAN-D4": 1.75, "B2GP-PLYP-D3(BJ)": 1.76, "CCSD(T)": 1.76}, {"member": "e⁻ + ZnH(OMe) → Zn(OMe)⁻ + H", "ωB97M-V": 1.79, "PBE0-D3(BJ)": 1.69, "r²SCAN-D4": 1.77, "B2GP-PLYP-D3(BJ)": 1.73, "CCSD(T)": 1.77}, {"member": "e⁻ + InH(OMe) → In(OMe)⁻ + H", "ωB97M-V": 0.78, "PBE0-D3(BJ)": 0.64, "r²SCAN-D4": 0.73, "B2GP-PLYP-D3(BJ)": 0.63, "CCSD(T)": 0.67}, {"member": "e⁻ + SiH(OMe) → Si(OMe)⁻ + H", "ωB97M-V": 2.86, "PBE0-D3(BJ)": 2.45, "r²SCAN-D4": 2.4, "B2GP-PLYP-D3(BJ)": 2.69, "CCSD(T)": 2.72}, {"member": "e⁻ + GeH(OMe) → Ge(OMe)⁻ + H", "ωB97M-V": 2.29, "PBE0-D3(BJ)": 2.04, "r²SCAN-D4": 2.01, "B2GP-PLYP-D3(BJ)": 2.21, "CCSD(T)": 2.24}, {"member": "e⁻ + SnH(OMe) → Sn(OMe)⁻ + H", "ωB97M-V": 1.79, "PBE0-D3(BJ)": 1.58, "r²SCAN-D4": 1.55, "B2GP-PLYP-D3(BJ)": 1.71, "CCSD(T)": 1.72}, {"member": "e⁻ + PH(OMe) → P(OMe)⁻ + H", "ωB97M-V": 2.46, "PBE0-D3(BJ)": 2.41, "r²SCAN-D4": 2.45, "B2GP-PLYP-D3(BJ)": 2.46, "CCSD(T)": 2.44}, {"member": "e⁻ + AsH(OMe) → As(OMe)⁻ + H", "ωB97M-V": 1.96, "PBE0-D3(BJ)": 1.94, "r²SCAN-D4": 1.98, "B2GP-PLYP-D3(BJ)": 1.96, "CCSD(T)": 1.96}, {"member": "e⁻ + SH(OMe) → S(OMe)⁻ + H", "ωB97M-V": 1.59, "PBE0-D3(BJ)": 1.58, "r²SCAN-D4": 1.58, "B2GP-PLYP-D3(BJ)": 1.55, "CCSD(T)": 1.58}, {"member": "e⁻ + SeH(OMe) → Se(OMe)⁻ + H", "ωB97M-V": 1.12, "PBE0-D3(BJ)": 1.11, "r²SCAN-D4": 1.12, "B2GP-PLYP-D3(BJ)": 1.08, "CCSD(T)": 1.12}, {"member": "e⁻ + TeH(OMe) → Te(OMe)⁻ + H", "ωB97M-V": 0.72, "PBE0-D3(BJ)": 0.71, "r²SCAN-D4": 0.74, "B2GP-PLYP-D3(BJ)": 0.7, "CCSD(T)": 0.74}], "agreement": {"margin": 0.05, "all methods": {"on_each_member's_sign": {"agree": 11, "disagree": 0}, "on_each_pair's_order": {"agree": 47, "disagree": 1, "too_close_to_tell": 7}}, "PBE0-D3(BJ) against ωB97M-V": {"on_each_member's_sign": {"agree": 11, "disagree": 0}, "on_each_pair's_order": {"agree": 48, "disagree": 1, "too_close_to_tell": 6}, "mean_difference": -0.13, "mean_absolute_difference_as_percent_of_the_mean_size": 7.5, "mean_absolute_difference_in_changes_between_members_as_percent_of_their_mean_size": 18.7}, "r²SCAN-D4 against ωB97M-V": {"on_each_member's_sign": {"agree": 11, "disagree": 0}, "on_each_pair's_order": {"agree": 48, "disagree": 0, "too_close_to_tell": 7}, "mean_difference": -0.101, "mean_absolute_difference_as_percent_of_the_mean_size": 6.2, "mean_absolute_difference_in_changes_between_members_as_percent_of_their_mean_size": 20.7}, "B2GP-PLYP-D3(BJ) against ωB97M-V": {"on_each_member's_sign": {"agree": 11, "disagree": 0}, "on_each_pair's_order": {"agree": 51, "disagree": 1, "too_close_to_tell": 3}, "mean_difference": -0.0645, "mean_absolute_difference_as_percent_of_the_mean_size": 3.7, "mean_absolute_difference_in_changes_between_members_as_percent_of_their_mean_size": 8.0}, "CCSD(T) against ωB97M-V": {"on_each_member's_sign": {"agree": 11, "disagree": 0}, "on_each_pair's_order": {"agree": 51, "disagree": 1, "too_close_to_tell": 3}, "mean_difference": -0.0427, "mean_absolute_difference_as_percent_of_the_mean_size": 2.7, "mean_absolute_difference_in_changes_between_members_as_percent_of_their_mean_size": 7.4}}}]}